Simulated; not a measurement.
{"series": "Rh(MeCp)(chd)* + H* → Rh(chd)* + MeCpH* (MeCpH is 1-methylcyclopentadiene, C6H8) (MeCp is methylcyclopentadienyl, C6H7) (chd is 1,3-cyclohexadiene, C6H8), on the clean faces of conductors", "what_changes": "the face", "about": "These values are gathered from the members' own records, and the series may have further members that aren't given here. A pair of members is compared in the methods that have both. The methods disagree on it if two put it in opposite orders, each by more than any stated margin, and it's otherwise too close to tell if one is within that margin. Signs are counted likewise. A percentage is null where the mean size is within the margin. Agreement between methods doesn't show that they're right.", "quantities": [{"quantity": "the reaction's energy, in eV", "methods_and_checks": ["Plane-wave PAW DFT. rev-vdW-DF2 made the structures and vibrations, from starts that learned potentials proposed, and r²SCAN+rVV10, optB88-vdW and RPBE are single points on those structures. optB88-vdW is close kin to rev-vdW-DF2, so their agreement shows little, and RPBE has no dispersion, so it binds large fragments too weakly. A star marks what is adsorbed. Each fragment is alone in its cell on a clean face, where a film that grows is crowded and rough. Energies are electronic, with no zero-point energy unless they say so. Against 9 binding energies of H, O and small molecules on Ru, Rh and Ir, derived from measurements, the mean absolute error was 0.33 eV (29% of the mean size) in rev-vdW-DF2, 0.49 (43%) in r²SCAN+rVV10, 0.33 (29%) in optB88-vdW and 0.29 (25%) in RPBE. In rev-vdW-DF2, all of them were too strong. RPBE's error is mostly that of NH₃ and two alkanes, which it binds too weakly or not at all. In rev-vdW-DF2, 7 differences between them of over 0.2 eV (0.61 on average) were 25% off, and 100% had the right sign. So rev-vdW-DF2 missed our pass mark (0.2 eV and 25%, with differences under 50% off and 85% right in sign). Trends between faces are barely tested. No measured case had a halogen, a precursor or a large ligand, or was on Mo or a compound. In all 26 whole reactions that were checked against tabulated enthalpies (of metal halides, carbonyls and RuO₄), all four methods put the way from the gaseous precursor to the film too far uphill, by a mean 1.6 to 1.9 eV a molecule (47% to 57% of the mean size). Their spread doesn't show this error, and how it's shared among the steps is unknown."], "members": [{"member": "Rh(100)", "note": "Rh(MeCp)(chd)* is taken as it lands from the gas, with no full bond from its Rh to the slab. A form with one may be much lower, and may be the one in which it lands on another face. ", "rev-vdW-DF2": -2.19, "r²SCAN+rVV10": -2.38, "optB88-vdW": -2.2, "RPBE": -1.29}, {"member": "Rh(111)", "note": "Rh(MeCp)(chd)* is taken as it lands from the gas, with no full bond from its Rh to the slab. A form with one may be much lower, and may be the one in which it lands on another face.", "rev-vdW-DF2": -1.54, "r²SCAN+rVV10": -1.6, "optB88-vdW": -1.62, "RPBE": -1.17}, {"member": "Rh(211)", "note": "Rh(MeCp)(chd)* has a ring that lies on the slab, and holds its Rh by only one carbon, so it's well on the way to splitting.", "rev-vdW-DF2": -1.56, "r²SCAN+rVV10": -1.48, "optB88-vdW": -1.67, "RPBE": -2.24}], "agreement": {"margin": 0.05, "all methods but RPBE": {"on_each_member's_sign": {"agree": 3, "disagree": 0}, "on_each_pair's_order": {"agree": 2, "disagree": 0, "too_close_to_tell": 1}}, "all methods": {"on_each_member's_sign": {"agree": 3, "disagree": 0}, "on_each_pair's_order": {"agree": 1, "disagree": 2}}, "r²SCAN+rVV10 against rev-vdW-DF2": {"on_each_member's_sign": {"agree": 3, "disagree": 0}, "on_each_pair's_order": {"agree": 2, "disagree": 0, "too_close_to_tell": 1}, "mean_difference": -0.0567, "mean_absolute_difference_as_percent_of_the_mean_size": 6.2, "mean_absolute_difference_in_changes_between_members_as_percent_of_their_mean_size": 41.5}, "optB88-vdW against rev-vdW-DF2": {"on_each_member's_sign": {"agree": 3, "disagree": 0}, "on_each_pair's_order": {"agree": 2, "disagree": 0, "too_close_to_tell": 1}, "mean_difference": -0.0667, "mean_absolute_difference_as_percent_of_the_mean_size": 3.8, "mean_absolute_difference_in_changes_between_members_as_percent_of_their_mean_size": 15.4}, "RPBE against rev-vdW-DF2": {"on_each_member's_sign": {"agree": 3, "disagree": 0}, "on_each_pair's_order": {"agree": 1, "disagree": 1, "too_close_to_tell": 1}, "mean_difference": 0.197, "mean_absolute_difference_as_percent_of_the_mean_size": 36.9, "mean_absolute_difference_in_changes_between_members_as_percent_of_their_mean_size": 243.1}}}, {"quantity": "the barrier, as the rise from the reactants to the highest of them, the top and the products, in eV", "methods_and_checks": ["Plane-wave PAW DFT. rev-vdW-DF2 made the structures and vibrations, from starts that learned potentials proposed, and r²SCAN+rVV10, optB88-vdW and RPBE are single points on those structures. optB88-vdW is close kin to rev-vdW-DF2, so their agreement shows little, and RPBE has no dispersion, so it binds large fragments too weakly. A star marks what is adsorbed. Each fragment is alone in its cell on a clean face, where a film that grows is crowded and rough. Energies are electronic, with no zero-point energy unless they say so. Against 15 barriers of small molecules on Ru, Rh, Ir and NiAl, derived from measurements (three are those of functionals that match molecular beams, one of them RPBE), the mean absolute error was 0.41 eV (46% of the mean size) in rev-vdW-DF2, 0.50 (55%) in r²SCAN+rVV10, 0.35 (39%) in optB88-vdW and 0.16 (18%) in RPBE. On average rev-vdW-DF2 put the 7 from the gas 0.56 eV (77%) too low, the 5 splittings on the surface 0.29 eV (31%) too low and the 3 recombinations 0.28 eV (22%) too high. In rev-vdW-DF2, 29 differences between them of over 0.2 eV (0.87 on average) were 58% off, and 86% had the right sign. So rev-vdW-DF2 missed our pass mark (0.2 eV and 25%, with differences under 50% off and 85% right in sign). RPBE met it. Trends between faces are barely tested. No measured case had a halogen, a precursor or a large ligand, or was on Mo or a silicide. In all 26 whole reactions that were checked against tabulated enthalpies (of metal halides, carbonyls and RuO₄), all four methods put the way from the gaseous precursor to the film too far uphill, by a mean 1.6 to 1.9 eV a molecule (47% to 57% of the mean size). Their spread doesn't show this error, and how it's shared among the steps is unknown."], "members": [{"member": "Rh(100)", "note": "On the lowest proposed path DFT couldn't converge this step's saddle, so the barrier is only an estimate, which may be too high or too low. Rh(MeCp)(chd)* is taken as it lands from the gas, with no full bond from its Rh to the slab. A form with one may be much lower, and may be the one in which it lands on another face. ", "rev-vdW-DF2": 0.21, "r²SCAN+rVV10": 0.22, "optB88-vdW": 0.23, "RPBE": 0.27}, {"member": "Rh(111)", "note": "The saddle's mode hardly changes the reacting Rh–C or C–H distance, so it's mainly another motion, such as a turn, a slide or an approach to the slab. Rh(MeCp)(chd)* is taken as it lands from the gas, with no full bond from its Rh to the slab. A form with one may be much lower, and may be the one in which it lands on another face. ", "r²SCAN+rVV10": 0.99, "optB88-vdW": 0.83, "RPBE": 0.95}, {"member": "Rh(211)", "note": "Rh(MeCp)(chd)* has a ring that lies on the slab, and holds its Rh by only one carbon, so it's well on the way to splitting. ", "rev-vdW-DF2": 1.21, "r²SCAN+rVV10": 1.38, "optB88-vdW": 1.24, "RPBE": 0.94}]}]}